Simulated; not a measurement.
{"material": "amorphous SiO₂/largely crystalline HfO₂ with an oxide layer of 75% Sr and 25% Ta", "family": "dipole layers between amorphous silica and largely crystalline hafnia", "design": {"dopant": "Sr", "codopant": "Ta", "share": 25}, "added_cations_1e14_per_cm2": {"Sr": 5.44, "Ta": 1.81}, "method": "Learned potentials made this structure. NEP89 quenched the two films, and PET-MAD relaxed them, and then, with every mass set to 25 u, melted the middle of the stack at 5000 K, held it at 3200 K for 4.5 ps, cooled it to 1400 K in 9 ps and then to 100 K, and relaxed it. r²SCAN at 500 eV (PAW, Γ point, dipole correction) then relaxed it for up to 12 steps, towards 0.12 eV/Å. Atoms tagged 0 stayed where the potentials put them, and those tagged 2 moved as one body. The undoped stacks' and crystalline oxides' values were calculated beforehand in the DFT code, with the same PAW files. A threshold shift is the vacuum step of a blank, which is the same stack with a layer of HfO₂, less this stack's.", "check_against_measurements": "This method missed its check: for six elements, differences between mean shifts were 0.32 V off, where 0.25 was allowed and predicting no change gives 0.44. That supports a large change's direction, and not its size. The other quantities are unchecked. Measured with Sr alone, in other stacks: the most negative of five caps of unknown dose (Kirsch et al., Applied Physics Letters, 2008), whose shifts were 0.25 to 0.6 V in size (Sivasubramani et al., VLSI Symposium 2007).", "limits": "There is no silicon channel, gate metal or fixed charge, and the layer was put at the interface by hand. The potentials have no explicit long-range electrostatics. PET-MAD's energies favour large dipoles more than r²SCAN's do, so it probably exaggerates differences between layers. The slab's free faces can set its gap. The melt's height is fixed by an assumed volume for each oxide, which the added thickness mostly repeats.", "note": "This is one small glass. Its step scatters from glass to glass by 0.6 to 1.2 V, depending on the layer, so only the mean of many is a prediction. A state's shares are as the DFT code divides it among the atoms, and another division would give other shares.", "zero_of_the_shifts": "The blank only adds HfO₂ to HfO₂, which should shift nothing, yet its vacuum step lies 0.26 ± 0.05 V from that of the stack with no layer, for an unknown cause. So the zero of these shifts is unsure by about that much, and those from the blank were mostly more negative than the measured ones.", "threshold_shift_of_all_cells_V": {"mean": -0.908, "standard_error": 0.078, "cells": 128, "mean_from_the_stack_with_no_layer": -0.643}, "r2SCAN": {"vacuum_step_hafnia_less_silica_eV": -0.039, "slab_gap_eV": 4.054, "highest_filled_state_shares": {"Si": 0.0, "O": 0.95, "Hf": 0.05, "Ta": 0.0, "Sr": 0.0}, "lowest_empty_state_shares": {"Si": 0.03, "O": 0.48, "Hf": 0.08, "Ta": 0.33, "Sr": 0.07}, "threshold_shift_V": -2.043, "largest_force_left_eV_per_angstrom": 0.509, "dopants": {"Sr": {"effective_coordination_number": 5.21, "oxygen_bond_angstrom": 2.494, "share_of_its_oxygens_on_Si": 0.28, "share_of_its_oxygens_on_Hf": 0.68}, "Ta": {"effective_coordination_number": 4.73, "oxygen_bond_angstrom": 1.924, "share_of_its_oxygens_on_Si": 0.2, "share_of_its_oxygens_on_Hf": 0.7}}, "Si_O_Si_bridges": 45, "oxygens_on_one_Si": 7, "O_O_bonds": 0}, "structure_from_the_learned_potentials": {"cell_angstrom": [10.5, 10.5, 29.0], "elements": "Si Si Si O O Si O Si O O O O O Si O Si O Si O O O Si O O Si O O O O O Si Si Si O Si Si O Si O O O O Si O Si O O O O O Si Si O O O Si Si O O O Si O O Si O O O O O O O O Hf O O O Hf O O O O O O O O O O O Hf Hf O O O O Hf O Hf Hf Hf Hf Hf O O O O Hf O Hf O Hf Hf O O O O Hf O O Hf O Hf Hf Hf O O Hf Hf O Hf Hf O O O O Hf O O O O O O O O O O Ta O Sr Sr Sr O O Sr O O O Ta O Sr Sr O O O", "tags": "1000001001111010101000100000111111001100000110100011111111101111011010001222122122122221111112211121212112121222112111222112211122122121112212211111111111111111111", "positions_angstrom": [[4.647, 5.516, 11.659], [4.351, 6.326, 8.743], [2.448, 8.462, 7.894], [2.838, 4.144, 6.054], [7.627, 9.33, 5.196], [5.653, 1.527, 7.643], [4.985, 0.923, 8.97], [7.677, 0.293, 5.89], [6.146, 0.677, 6.324], [0.681, 3.9, 12.423], [0.622, 8.299, 15.157], [1.994, 4.638, 10.377], [4.895, 6.459, 12.978], [7.079, 5.138, 5.996], [7.503, 9.62, 10.925], [1.261, 4.443, 6.304], [10.114, 3.623, 9.992], [0.442, 7.311, 6.244], [2.916, 9.662, 13.178], [1.574, 8.473, 6.51], [0.241, 3.421, 5.502], [9.214, 2.897, 5.819], [7.487, 6.797, 12.52], [8.537, 1.519, 5.16], [8.112, 7.9, 5.826], [5.745, 7.101, 8.584], [7.882, 7.853, 7.447], [10.353, 6.924, 7.695], [8.649, 4.657, 11.862], [10.022, 10.126, 11.575], [0.044, 7.563, 9.152], [8.948, 9.982, 10.351], [7.548, 5.696, 11.335], [0.093, 6.195, 10.006], [7.291, 6.694, 8.436], [4.309, 4.074, 6.732], [6.439, 7.104, 15.036], [6.245, 7.274, 13.475], [3.362, 9.729, 8.242], [4.557, 2.524, 7.045], [8.149, 4.062, 5.435], [8.451, 0.153, 7.308], [8.473, 1.536, 8.177], [9.46, 8.653, 9.591], [3.981, 10.423, 9.718], [7.405, 5.312, 7.588], [1.464, 8.342, 9.204], [3.285, 7.091, 7.808], [7.002, 2.208, 8.246], [9.685, 7.836, 5.392], [6.197, 9.921, 11.844], [9.829, 3.605, 11.585], [7.892, 6.403, 9.91], [4.077, 6.326, 10.357], [9.286, 2.179, 12.101], [10.099, 0.868, 12.654], [2.749, 0.606, 12.498], [8.994, 0.911, 9.588], [3.691, 1.649, 13.306], [4.376, 4.826, 8.167], [2.016, 4.791, 12.028], [3.62, 4.374, 12.186], [4.97, 9.644, 10.776], [0.681, 4.73, 9.466], [0.984, 4.418, 7.923], [2.902, 0.558, 10.8], [1.183, 1.102, 12.817], [9.368, 2.627, 7.417], [5.987, 8.827, 13.06], [7.318, 6.586, 5.262], [1.026, 5.926, 5.666], [5.529, 4.662, 5.807], [1.05, 9.763, 19.753], [3.758, 6.32, 22.018], [6.246, 1.074, 23.777], [3.759, 9.82, 22.02], [6.271, 2.992, 19.728], [6.288, 6.321, 21.82], [1.041, 6.316, 21.841], [5.009, 4.604, 20.088], [6.245, 4.572, 23.774], [3.446, 1.067, 23.838], [4.917, 2.879, 18.251], [8.686, 8.068, 23.84], [1.0, 4.567, 23.797], [6.246, 8.077, 23.77], [9.015, 2.814, 22.026], [8.636, 2.774, 15.581], [6.374, 9.698, 19.633], [3.753, 8.0, 18.301], [5.06, 8.055, 20.13], [10.329, 4.497, 20.24], [4.92, 9.808, 18.141], [6.288, 9.827, 21.816], [2.297, 6.318, 23.421], [7.179, 0.563, 15.869], [1.092, 6.357, 19.574], [8.994, 4.47, 18.716], [10.133, 1.065, 22.32], [8.588, 1.358, 17.246], [7.538, 9.819, 23.405], [4.983, 6.362, 18.15], [1.042, 9.819, 21.84], [2.373, 2.843, 17.978], [2.266, 4.605, 19.817], [2.297, 2.816, 23.42], [7.571, 4.592, 20.162], [10.13, 4.565, 22.323], [7.491, 8.019, 19.439], [7.538, 6.318, 23.407], [2.297, 9.818, 23.421], [9.015, 9.816, 22.024], [10.424, 8.081, 20.269], [2.551, 1.211, 20.01], [6.29, 2.817, 21.818], [1.145, 2.738, 19.67], [3.701, 1.436, 16.098], [7.85, 0.045, 18.533], [7.538, 2.815, 23.406], [3.446, 8.068, 23.837], [4.877, 4.57, 22.301], [3.66, 4.585, 18.337], [6.443, 6.329, 19.635], [1.042, 2.812, 21.838], [3.761, 2.819, 22.022], [7.518, 1.636, 14.3], [3.745, 1.183, 18.418], [10.136, 2.821, 18.126], [4.876, 8.072, 22.299], [4.878, 1.07, 22.3], [2.386, 8.096, 19.721], [1.001, 8.069, 23.798], [8.684, 4.565, 23.838], [7.584, 5.761, 17.925], [10.131, 8.068, 22.323], [7.592, 2.877, 18.194], [10.462, 0.983, 20.142], [10.458, 0.477, 16.481], [1.002, 1.069, 23.798], [8.688, 1.064, 23.839], [4.201, 4.398, 16.196], [9.016, 6.317, 22.028], [3.444, 4.569, 23.836], [5.371, 1.091, 20.075], [2.471, 6.273, 17.864], [3.968, 2.848, 14.89], [1.858, 6.196, 12.769], [0.695, 2.742, 15.916], [0.963, 8.334, 12.776], [6.57, 4.767, 16.033], [6.426, 0.743, 12.725], [0.3, 8.737, 17.929], [2.71, 6.229, 15.209], [10.224, 5.978, 18.138], [9.254, 0.501, 13.934], [6.113, 4.943, 11.23], [1.174, 9.462, 16.509], [5.888, 2.958, 14.501], [4.786, 9.885, 15.108], [8.679, 7.826, 17.39], [2.361, 3.756, 14.589], [2.25, 10.27, 18.023], [3.066, 8.536, 16.346]]}, "structure_after_r2SCAN": {"cell_angstrom": [10.5, 10.5, 29.0], "elements": "Si Si Si O O Si O Si O O O O O Si O Si O Si O O O Si O O Si O O O O O Si Si Si O Si Si O Si O O O O Si O Si O O O O O Si Si O O O Si Si O O O Si O O Si O O O O O O O O Hf O O O Hf O O O O O O O O O O O Hf Hf O O O O Hf O Hf Hf Hf Hf Hf O O O O Hf O Hf O Hf Hf O O O O Hf O O Hf O Hf Hf Hf O O Hf Hf O Hf Hf O O O O Hf O O O O O O O O O O Ta O Sr Sr Sr O O Sr O O O Ta O Sr Sr O O O", "tags": "1000001001111010101000100000111111001100000110100011111111101111011010001222122122122221111112211121212112121222112111222112211122122121112212211111111111111111111", "positions_angstrom": [[4.585, 5.644, 11.596], [4.351, 6.326, 8.743], [2.448, 8.462, 7.894], [2.838, 4.144, 6.054], [7.627, 9.33, 5.196], [5.653, 1.527, 7.643], [4.946, 0.966, 8.965], [7.677, 0.293, 5.89], [6.146, 0.677, 6.324], [0.325, 4.092, 12.424], [0.513, 8.194, 14.492], [1.965, 4.191, 10.535], [5.001, 6.619, 12.859], [7.079, 5.138, 5.996], [7.454, 9.587, 10.589], [1.261, 4.443, 6.304], [9.983, 3.65, 9.931], [0.442, 7.311, 6.244], [2.831, 9.72, 13.028], [1.574, 8.473, 6.51], [0.241, 3.421, 5.502], [9.214, 2.897, 5.819], [7.573, 6.859, 12.366], [8.537, 1.519, 5.16], [8.112, 7.9, 5.826], [5.745, 7.101, 8.584], [7.882, 7.853, 7.447], [10.353, 6.924, 7.695], [8.324, 4.47, 11.769], [10.044, 10.052, 11.414], [0.103, 7.475, 9.151], [8.97, 9.915, 10.204], [7.498, 5.72, 11.217], [0.337, 6.136, 10.015], [7.291, 6.694, 8.436], [4.309, 4.074, 6.732], [6.621, 7.445, 14.819], [6.357, 7.476, 13.256], [3.362, 9.729, 8.242], [4.557, 2.524, 7.045], [8.149, 4.062, 5.435], [8.451, 0.153, 7.308], [8.473, 1.536, 8.177], [9.498, 8.555, 9.532], [3.906, 10.445, 9.636], [7.405, 5.312, 7.588], [1.483, 8.335, 9.212], [3.285, 7.091, 7.808], [7.002, 2.208, 8.246], [9.685, 7.836, 5.392], [6.185, 10.006, 11.516], [9.636, 3.583, 11.514], [8.025, 6.393, 9.835], [3.889, 6.393, 10.308], [9.195, 2.099, 11.999], [9.985, 0.747, 12.529], [2.6, 0.606, 12.276], [9.07, 0.891, 9.53], [3.638, 1.723, 12.736], [4.376, 4.826, 8.167], [2.019, 4.5, 12.241], [3.795, 4.381, 12.169], [4.869, 9.594, 10.628], [0.765, 4.582, 9.534], [0.984, 4.418, 7.923], [2.69, 0.453, 10.603], [1.054, 1.112, 12.754], [9.368, 2.627, 7.417], [6.092, 9.001, 12.804], [7.318, 6.586, 5.262], [1.026, 5.926, 5.666], [5.529, 4.662, 5.807], [0.924, 9.644, 19.07], [3.612, 6.196, 21.336], [6.099, 0.949, 23.095], [3.612, 9.695, 21.338], [6.167, 2.883, 19.071], [6.141, 6.196, 21.138], [0.894, 6.192, 21.159], [4.887, 4.5, 19.442], [6.098, 4.447, 23.092], [3.299, 0.942, 23.156], [4.832, 2.81, 17.582], [8.539, 7.944, 23.158], [0.853, 4.442, 23.115], [6.099, 7.952, 23.088], [8.868, 2.689, 21.344], [8.666, 2.73, 15.014], [6.276, 9.577, 18.956], [3.651, 7.869, 17.728], [4.945, 7.938, 19.446], [10.178, 4.408, 19.547], [4.821, 9.689, 17.456], [6.141, 9.703, 21.134], [2.15, 6.193, 22.739], [6.941, 0.699, 15.331], [0.934, 6.248, 18.944], [8.892, 4.341, 18.001], [9.986, 0.94, 21.638], [8.513, 1.234, 16.632], [7.392, 9.694, 22.723], [4.899, 6.219, 17.463], [0.895, 9.694, 21.158], [2.281, 2.735, 17.363], [2.125, 4.454, 19.231], [2.15, 2.691, 22.738], [7.457, 4.484, 19.474], [9.983, 4.44, 21.641], [7.374, 7.888, 18.797], [7.391, 6.193, 22.725], [2.15, 9.693, 22.739], [8.868, 9.692, 21.342], [10.276, 7.951, 19.568], [2.438, 1.101, 19.375], [6.143, 2.692, 21.136], [1.01, 2.611, 19.015], [3.673, 1.487, 15.44], [7.76, -0.185, 17.81], [7.391, 2.69, 22.724], [3.299, 7.943, 23.155], [4.73, 4.445, 21.619], [3.518, 4.451, 17.79], [6.351, 6.201, 18.976], [0.896, 2.687, 21.156], [3.614, 2.694, 21.34], [7.425, 1.75, 13.784], [3.638, 1.101, 17.802], [10.072, 2.707, 17.449], [4.729, 7.947, 21.617], [4.731, 0.945, 21.618], [2.266, 8.036, 19.118], [0.854, 7.944, 23.116], [8.537, 4.44, 23.156], [7.504, 5.66, 17.262], [9.984, 7.943, 21.641], [7.548, 2.676, 17.648], [10.316, 0.856, 19.446], [10.385, 0.368, 15.865], [0.855, 0.945, 23.116], [8.541, 0.94, 23.157], [3.838, 4.386, 15.587], [8.869, 6.192, 21.346], [3.298, 4.444, 23.154], [5.252, 0.97, 19.376], [2.38, 6.177, 17.407], [3.949, 2.911, 14.263], [1.968, 6.082, 12.592], [0.643, 2.563, 15.247], [1.225, 8.173, 12.137], [6.171, 5.089, 15.476], [6.374, 0.942, 12.154], [0.24, 8.592, 17.239], [1.974, 6.174, 15.024], [10.189, 5.807, 17.378], [8.956, 0.267, 13.628], [6.012, 5.173, 10.967], [1.088, 9.361, 15.833], [5.828, 3.115, 14.018], [4.782, 9.814, 14.859], [8.545, 7.775, 16.706], [2.192, 3.704, 13.776], [2.153, 10.227, 17.343], [2.923, 8.354, 15.799]]}, "run_times": ["melt and quench of 2 cells with the learned potential PET-MAD, 64 runs (163 atoms): 2,571 to 5,003 s each on 4 vCPUs (AMD EPYC, Intel Xeon).", "r²SCAN relaxation, 128 runs (163 atoms): 130 to 856 s each on 16 vCPUs (AMD EPYC, Intel Xeon).", "HSE06 single point, 4 runs (163 atoms): 419 to 709 s each on 16 vCPUs (AMD EPYC, Intel Xeon)."]}